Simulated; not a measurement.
{"formula": "KNa2PuBr6", "space_group": "R3", "property": "refractive index and optical absorption", "method": {"name": "r²SCAN+rVV10 by independent particles, moved to HSE06's gap, without excitons, local fields, phonons or spin–orbit coupling", "program": "dft", "known_error": "We have no test on magnets, and in our tests on 54 other crystals with direct gaps over 1.2 eV, it missed the refractive index measured below the gap by 3% on average."}, "notes": ["Spin–orbit coupling, which is left out, splits a partly filled f shell, and may change the gap and this spectrum markedly.", "The onsets share the error of HSE06's gap. We have no test on such magnets, and in our tests on four magnetic dioxides of actinides HSE06 missed the measured gap by 0.3 eV on average.", "Coordinates of k are in the reciprocal axes of the conventional cell.", "The remaining notes are on the crystal's structure and ground state.", "A partly filled 5f shell has several states in r²SCAN, and a calculation can end in one that is up to 0.1 eV per atom above the lowest, with another gap and another ranking of the magnetic orders.", "r²SCAN puts the filled 5f levels of plutonium too high and the empty ones too low, so the real gap may be much wider than r²SCAN's, as it was by 1.5 to 2 eV in our tests of three dioxides.", "With spin–orbit coupling a gap in r²SCAN+rVV10 is usually too narrow, so it needn't be nearer the real one than the gap without.", "r²SCAN+rVV10 can choose the wrong magnetic order, or give one to a crystal that really has none."], "caution": "Some of these results are doubtful; see the notes after them.", "values": {"refractive_index_at_long_wavelengths": 1.66, "electronic_permittivity": 2.76, "refractive_index_at_589_nm": 1.68, "birefringence_at_long_wavelengths": 0.004, "birefringence_at_589_nm": 0.004, "abbe_number": 44, "onset_of_direct_absorption_at_1_per_μm_eV": 5.36, "onset_above_band_gap_eV": 1.83, "onset_of_direct_absorption_at_10_per_μm_eV": 6.14, "direct_absorption_at_589_nm_per_μm": 0, "efficiency_of_an_ideal_solar_cell_0.5_μm_thick_by_direct_absorption_percent": 0.1}, "structure": {"cell": {"a": 7.479, "c": 20.369}, "sites": [["K", "3a", 0, 0, 0], ["Na", "3a", 0, 0, 0.1969], ["Na", "3a", 0, 0, 0.7098], ["Pu", "3a", 0, 0, 0.5167], ["Br", "9b", 0.0074, 0.3284, 0.1114], ["Br", "9b", 0.0667, 0.7162, 0.2748]], "relaxed_in": "r²SCAN+rVV10", "starting_structure": "a calculated one from the Alexandria database"}, "ground_state": {"method": "r²SCAN+rVV10", "program": "dft", "energy_above_hull_meV_per_atom": 43, "magnetic_order": "ferromagnetic", "kind_of_order_is_decided_in_this_method": false}, "notes_on_the_results": {"notes": ["Every transition is moved up by 2.45 eV, which makes the least direct gap 3.56 eV, as in HSE06. The band gap in HSE06 is 3.53 eV, and without phonons nothing is absorbed between the two.", "The transition across r²SCAN+rVV10's least direct gap, at the zone-boundary point k = (0.5, 0, 0.5), is forbidden or nearly so: its Kane energy 2|p|²/m is under 0.01 eV. No transition at that point up to 3.0 eV higher has a mean Kane energy of 1 eV.", "Direct absorption that is under 1 per μm, but can still matter in a thick piece, begins at the least direct gap of 3.56 eV.", "The polarisations' onsets lie close together: their spread, from where one reaches 1 per μm to where all do, is 0.03 eV.", "Up to 11 eV, the mean ε₂, smoothed by 0.1 eV, has 6 peaks, of which the lowest in energy and the most prominent are 0.38 at 5.5 eV, 1.1 at 6.3 eV, 3.3 at 9.1 eV and 4.6 at 10.6 eV.", "The shift exceeds the gap that it corrects, so the strength of the absorption near the edge is uncertain. Where that absorption is strong, the index is uncertain too, even at long wavelengths. In a magnet one shift for all transitions is crude, and those within an ion's own shell, which colour many such crystals, are missing. Its magnetic order, with its orbitals, has less symmetry than the given structure, and so adds to any difference between polarisations. Domains, or warmth, would average that part out. With Pu, spin–orbit coupling could lower the edge by anything from almost nothing to about 1.2 eV, and no value from this spectrum is corrected for that. If p, d or f levels of Pu form a band edge, spin–orbit coupling mixes them, which can brighten a weak or forbidden transition, though not one that parity forbids. r²SCAN+rVV10 misplaces the f levels of Pu, so the transitions from or to them are unreliable.", "The order of its spins splits polarisations that the given structure makes alike, so the spread of the onsets is unsure, and the birefringence may owe something to that order.", "The remaining notes are on the crystal's structure and ground state.", "The ground state's moments on plutonium are the spins alone, without the orbital moments that spin–orbit coupling brings. The real moments on plutonium, and their order, may be quite different, or they may vanish.", "The magnetic order is undecided, since the lowest states are too close to rank with confidence.", "A distortion to a lower symmetry shifts atoms by up to 0.03 Å, which is averaged out in the structure that is given."]}, "run_times": {"this_property": ["HSE06 single point with band energies, 2 runs (10 atoms, 3×3×3 k-mesh, bands at 10 k-points, spin-polarised): 9.2 to 12 min each on 16 vCPUs (Intel Xeon).", "PBEsol+U single point, 2 runs (10 atoms, 8 k-points, spin-polarised): 19 to 57 s each on 4 vCPUs (Intel Xeon).", "PBEsol+U search for the lowest filling of the orbitals (10 atoms, 8 k-points, spin-polarised, light settings): 70 s on 4 vCPUs (Intel Xeon).", "r²SCAN+rVV10 single point with independent-particle optics, 2 runs (10 atoms, 5×5×5 k-mesh, spin-polarised): 7.3 min (1 k-point for the optics, 29 empty bands) and 30 min (69 empty bands, k·p interpolation between the k-points) on 16 vCPUs (Intel Xeon).", "Together these used 16 vCPU-hours."]}}